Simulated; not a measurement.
{"material": "amorphous Si₀.₇B₀.₃O₁.₈₅ on GaN", "family": "amorphous insulators on GaN and silicon carbide", "design": {"channel": "GaN", "host": "Si", "guest": "B", "share": 0.3, "nitrogen": 0}, "what": "one periodic stack of amorphous Si₀.₇B₀.₃O₁.₈₅ and GaN(0001), with two interfaces", "formula": "Ga120B14H18N120O94Si32", "method": "Quenched from the melt with the learned potential PET-MAD, and partly relaxed in r²SCAN with the channel's inner planes held. The barriers use this stack's line-up, HSE06 edges for the channel, and dielectric-dependent PBE0 edges for the vibrating glass. The channel is two mirrored halves, whose backs are capped with hydrogen and face each other across a gap.", "check_against_measurements": {"summary": "Barriers for holes were compared with 18 photoemission values from three groups, mostly of simple oxides on GaN. A change of insulator within one group's values was 0.63 eV off, against 1.03 eV for predicting no change, but among the metal oxides alone it was hardly better than predicting no change. Barriers for electrons failed the same check (1.6 eV off, no better than no change), and oxynitrides, the interface's own dipole and the other properties are unchecked.", "properties": {"barrier for holes": {"bar": "missed, with an error in a change of 0.63 eV, where 0.5 was allowed and predicting no change gives 1.03", "least_change_taken_as_resolved": "0.65 eV"}}, "failed": {"barrier for electrons": "an error in a change of 1.63 eV, against a bar of 0.50 and 1.60 for predicting no change"}}, "known_limit": "Against 12 measured cases on GaN and SiC, ten of this method's conduction edges were within about 0.8 eV, as often high as low. MgO's was about 3 eV too low, and that of an oxide of Al and Ti 1.5 eV too high. So a change in the barrier for electrons between insulators was no better than predicting none.", "caveats": ["By our own rule, a cell is partly crystallised if its cations' strongest Bragg peak is over half a perfect crystal's. Glassy ones have 0.15 to 0.4 of it, and some lie between.", "The hybrid's gaps of these glasses can miss those of real films by about 2 eV either way. Silica's is 9.9 eV against a measured 8.9 (Afanas'ev and Stesmans, 2000), and MgO's barriers on GaN are 2.3 eV for holes and 0.1 for electrons, against a measured 1.2 and 2.8 (Supardan and colleagues, 2019)."], "against_photoemission": "This very pair wasn't compared. In the check's SiO₂ on GaN, the barrier for holes is within 0.1 eV of the median of 2 series of measurements (whose values span 1.2 eV). This design may miss by another amount.", "quench_ps": 13.8, "partly_crystallised": false, "strongest_bragg_peak_of_the_cations": 0.168, "barriers_ev": {"electrons": 4.35, "holes": 2.771}, "r2scan_gap_at_one_k_point_ev": 2.378, "largest_force_left_ev_angstrom": 0.118, "structure_from_learned_potential": {"lattice_angstrom": [[9.567, 5.524, 0.0], [-9.567, 5.524, 0.0], [0.0, 0.0, 48.983]], "sites_fractional": [["Ga", 0.9991, 0.5027, 0.5757], ["Ga", 0.1587, 0.8292, 0.5713], ["Ga", 0.9985, 0.0033, 0.5699], ["Ga", 0.1672, 0.3383, 0.5712], ["Ga", 0.3412, 0.6698, 0.5751], ["Ga", 0.3301, 0.1678, 0.5725], ["Ga", 0.4999, 0.4974, 0.5708], ["Ga", 0.6725, 0.8318, 0.5725], ["Ga", 0.5084, 0.003, 0.5751], ["Ga", 0.6642, 0.3295, 0.5725], ["Ga", 0.8366, 0.6758, 0.5709], ["Ga", 0.8341, 0.1709, 0.5722], ["N", 0.1707, 0.6653, 0.561], ["N", 0.3332, 0.9994, 0.5629], ["N", 0.1684, 0.1713, 0.5585], ["N", 0.3378, 0.5046, 0.5593], ["N", 0.5054, 0.8354, 0.5606], ["N", 0.4962, 0.3298, 0.5591], ["N", 0.6642, 0.6603, 0.5584], ["N", 0.8321, 0.0032, 0.5588], ["N", 0.6659, 0.1679, 0.5587], ["N", 0.8316, 0.503, 0.5611], ["N", 0.9972, 0.837, 0.5569], ["N", 0.001, 0.3388, 0.56], ["Ga", 0.1674, 0.665, 0.5207], ["Ga", 0.3342, 0.0001, 0.5207], ["Ga", 0.1673, 0.1677, 0.5192], ["Ga", 0.3341, 0.5015, 0.5197], ["Ga", 0.5005, 0.8334, 0.5206], ["Ga", 0.4996, 0.3328, 0.5194], ["Ga", 0.6664, 0.666, 0.519], ["Ga", 0.8327, 0.0006, 0.5195], ["Ga", 0.6663, 0.1663, 0.5197], ["Ga", 0.8334, 0.5002, 0.5204], ["Ga", 0.9994, 0.8336, 0.5182], ["Ga", 0.9997, 0.3342, 0.5201], ["N", 0.0, 0.5, 0.5067], ["N", 0.1667, 0.8333, 0.5067], ["N", 0.0, 0.0, 0.5067], ["N", 0.1667, 0.3333, 0.5067], ["N", 0.3333, 0.6667, 0.5067], ["N", 0.3333, 0.1667, 0.5067], ["N", 0.5, 0.5, 0.5067], ["N", 0.6667, 0.8333, 0.5067], ["N", 0.5, 0.0, 0.5067], ["N", 0.6667, 0.3333, 0.5067], ["N", 0.8333, 0.6667, 0.5067], ["N", 0.8333, 0.1667, 0.5067], ["Ga", 0.0, 0.5, 0.4668], ["Ga", 0.1667, 0.8333, 0.4668], ["Ga", 0.0, 0.0, 0.4668], ["Ga", 0.1667, 0.3333, 0.4668], ["Ga", 0.3333, 0.6667, 0.4668], ["Ga", 0.3333, 0.1667, 0.4668], ["Ga", 0.5, 0.5, 0.4668], ["Ga", 0.6667, 0.8333, 0.4668], ["Ga", 0.5, 0.0, 0.4668], ["Ga", 0.6667, 0.3333, 0.4668], ["Ga", 0.8333, 0.6667, 0.4668], ["Ga", 0.8333, 0.1667, 0.4668], ["N", 0.1667, 0.6667, 0.4537], ["N", 0.3333, 1.0, 0.4537], ["N", 0.1667, 0.1667, 0.4537], ["N", 0.3333, 0.5, 0.4537], ["N", 0.5, 0.8333, 0.4537], ["N", 0.5, 0.3333, 0.4537], ["N", 0.6667, 0.6667, 0.4537], ["N", 0.8333, 1.0, 0.4537], ["N", 0.6667, 0.1667, 0.4537], ["N", 0.8333, 0.5, 0.4537], ["N", 0.0, 0.8333, 0.4537], ["N", 1.0, 0.3333, 0.4537], ["Ga", 0.1667, 0.6667, 0.4137], ["Ga", 0.3333, 1.0, 0.4137], ["Ga", 0.1667, 0.1667, 0.4137], ["Ga", 0.3333, 0.5, 0.4137], ["Ga", 0.5, 0.8333, 0.4137], ["Ga", 0.5, 0.3333, 0.4137], ["Ga", 0.6667, 0.6667, 0.4137], ["Ga", 0.8333, 1.0, 0.4137], ["Ga", 0.6667, 0.1667, 0.4137], ["Ga", 0.8333, 0.5, 0.4137], ["Ga", 0.0, 0.8333, 0.4137], ["Ga", 1.0, 0.3333, 0.4137], ["N", 0.0, 0.5, 0.4007], ["N", 0.1667, 0.8333, 0.4007], ["N", 0.0, 0.0, 0.4007], ["N", 0.1667, 0.3333, 0.4007], ["N", 0.3333, 0.6667, 0.4007], ["N", 0.3333, 0.1667, 0.4007], ["N", 0.5, 0.5, 0.4007], ["N", 0.6667, 0.8333, 0.4007], ["N", 0.5, 0.0, 0.4007], ["N", 0.6667, 0.3333, 0.4007], ["N", 0.8333, 0.6667, 0.4007], ["N", 0.8333, 0.1667, 0.4007], ["Ga", 0.0, 0.5, 0.3607], ["Ga", 0.1667, 0.8333, 0.3607], ["Ga", 0.0, 0.0, 0.3607], ["Ga", 0.1667, 0.3333, 0.3607], ["Ga", 0.3333, 0.6667, 0.3607], ["Ga", 0.3333, 0.1667, 0.3607], ["Ga", 0.5, 0.5, 0.3607], ["Ga", 0.6667, 0.8333, 0.3607], ["Ga", 0.5, 0.0, 0.3607], ["Ga", 0.6667, 0.3333, 0.3607], ["Ga", 0.8333, 0.6667, 0.3607], ["Ga", 0.8333, 0.1667, 0.3607], ["N", 0.1667, 0.6667, 0.3476], ["N", 0.3333, 1.0, 0.3476], ["N", 0.1667, 0.1667, 0.3476], ["N", 0.3333, 0.5, 0.3476], ["N", 0.5, 0.8333, 0.3476], ["N", 0.5, 0.3333, 0.3476], ["N", 0.6667, 0.6667, 0.3476], ["N", 0.8333, 1.0, 0.3476], ["N", 0.6667, 0.1667, 0.3476], ["N", 0.8333, 0.5, 0.3476], ["N", 0.0, 0.8333, 0.3476], ["N", 1.0, 0.3333, 0.3476], ["H", 0.3333, 1.0, 0.3268], ["H", 0.1667, 0.1667, 0.3268], ["H", 0.3333, 0.5, 0.3268], ["H", 0.5, 0.8333, 0.3268], ["H", 0.6667, 0.6667, 0.3268], ["H", 0.6667, 0.1667, 0.3268], ["H", 0.8333, 0.5, 0.3268], ["H", 0.0, 0.8333, 0.3268], ["H", 1.0, 0.3333, 0.3268], ["Ga", 0.9968, 0.5037, 0.9974], ["Ga", 0.1638, 0.8359, 0.9987], ["Ga", 0.9949, 0.0016, 0.0027], ["Ga", 0.1662, 0.3337, 0.001], ["Ga", 0.3353, 0.6668, 0.0063], ["Ga", 0.3255, 0.162, 0.9989], ["Ga", 0.5019, 0.4975, 0.0017], ["Ga", 0.6685, 0.831, 0.9992], ["Ga", 0.5041, 0.9986, 0.9997], ["Ga", 0.6619, 0.3283, 0.9986], ["Ga", 0.8308, 0.6646, 0.0014], ["Ga", 0.8354, 0.1705, 0.9978], ["N", 0.1673, 0.67, 0.0114], ["N", 0.333, 0.9956, 0.0118], ["N", 0.1647, 0.1672, 0.0144], ["N", 0.3367, 0.5017, 0.0144], ["N", 0.5027, 0.831, 0.0138], ["N", 0.4939, 0.3245, 0.0126], ["N", 0.669, 0.6672, 0.0148], ["N", 0.8277, 0.0014, 0.0131], ["N", 0.668, 0.1655, 0.0129], ["N", 0.8297, 0.4974, 0.0123], ["N", 0.9989, 0.8305, 0.0133], ["N", 0.0017, 0.3415, 0.0121], ["Ga", 0.165, 0.667, 0.053], ["Ga", 0.3336, 0.9996, 0.0523], ["Ga", 0.1674, 0.167, 0.0535], ["Ga", 0.334, 0.499, 0.0541], ["Ga", 0.5023, 0.8346, 0.0537], ["Ga", 0.4994, 0.3312, 0.0526], ["Ga", 0.6674, 0.6674, 0.0537], ["Ga", 0.8319, 0.0006, 0.0528], ["Ga", 0.6677, 0.1669, 0.0524], ["Ga", 0.8323, 0.4989, 0.0525], ["Ga", 0.9999, 0.8327, 0.0533], ["Ga", 0.9997, 0.3342, 0.0523], ["N", 0.0, 0.5, 0.0661], ["N", 0.1667, 0.8333, 0.0661], ["N", 0.0, 0.0, 0.0661], ["N", 0.1667, 0.3333, 0.0661], ["N", 0.3333, 0.6667, 0.0661], ["N", 0.3333, 0.1667, 0.0661], ["N", 0.5, 0.5, 0.0661], ["N", 0.6667, 0.8333, 0.0661], ["N", 0.5, 0.0, 0.0661], ["N", 0.6667, 0.3333, 0.0661], ["N", 0.8333, 0.6667, 0.0661], ["N", 0.8333, 0.1667, 0.0661], ["Ga", 0.0, 0.5, 0.106], ["Ga", 0.1667, 0.8333, 0.106], ["Ga", 0.0, 0.0, 0.106], ["Ga", 0.1667, 0.3333, 0.106], ["Ga", 0.3333, 0.6667, 0.106], ["Ga", 0.3333, 0.1667, 0.106], ["Ga", 0.5, 0.5, 0.106], ["Ga", 0.6667, 0.8333, 0.106], ["Ga", 0.5, 0.0, 0.106], ["Ga", 0.6667, 0.3333, 0.106], ["Ga", 0.8333, 0.6667, 0.106], ["Ga", 0.8333, 0.1667, 0.106], ["N", 0.1667, 0.6667, 0.1191], ["N", 0.3333, 1.0, 0.1191], ["N", 0.1667, 0.1667, 0.1191], ["N", 0.3333, 0.5, 0.1191], ["N", 0.5, 0.8333, 0.1191], ["N", 0.5, 0.3333, 0.1191], ["N", 0.6667, 0.6667, 0.1191], ["N", 0.8333, 1.0, 0.1191], ["N", 0.6667, 0.1667, 0.1191], ["N", 0.8333, 0.5, 0.1191], ["N", 0.0, 0.8333, 0.1191], ["N", 1.0, 0.3333, 0.1191], ["Ga", 0.1667, 0.6667, 0.1591], ["Ga", 0.3333, 1.0, 0.1591], ["Ga", 0.1667, 0.1667, 0.1591], ["Ga", 0.3333, 0.5, 0.1591], ["Ga", 0.5, 0.8333, 0.1591], ["Ga", 0.5, 0.3333, 0.1591], ["Ga", 0.6667, 0.6667, 0.1591], ["Ga", 0.8333, 1.0, 0.1591], ["Ga", 0.6667, 0.1667, 0.1591], ["Ga", 0.8333, 0.5, 0.1591], ["Ga", 0.0, 0.8333, 0.1591], ["Ga", 1.0, 0.3333, 0.1591], ["N", 0.0, 0.5, 0.1721], ["N", 0.1667, 0.8333, 0.1721], ["N", 0.0, 0.0, 0.1721], ["N", 0.1667, 0.3333, 0.1721], ["N", 0.3333, 0.6667, 0.1721], ["N", 0.3333, 0.1667, 0.1721], ["N", 0.5, 0.5, 0.1721], ["N", 0.6667, 0.8333, 0.1721], ["N", 0.5, 0.0, 0.1721], ["N", 0.6667, 0.3333, 0.1721], ["N", 0.8333, 0.6667, 0.1721], ["N", 0.8333, 0.1667, 0.1721], ["Ga", 0.0, 0.5, 0.2121], ["Ga", 0.1667, 0.8333, 0.2121], ["Ga", 0.0, 0.0, 0.2121], ["Ga", 0.1667, 0.3333, 0.2121], ["Ga", 0.3333, 0.6667, 0.2121], ["Ga", 0.3333, 0.1667, 0.2121], ["Ga", 0.5, 0.5, 0.2121], ["Ga", 0.6667, 0.8333, 0.2121], ["Ga", 0.5, 0.0, 0.2121], ["Ga", 0.6667, 0.3333, 0.2121], ["Ga", 0.8333, 0.6667, 0.2121], ["Ga", 0.8333, 0.1667, 0.2121], ["N", 0.1667, 0.6667, 0.2252], ["N", 0.3333, 1.0, 0.2252], ["N", 0.1667, 0.1667, 0.2252], ["N", 0.3333, 0.5, 0.2252], ["N", 0.5, 0.8333, 0.2252], ["N", 0.5, 0.3333, 0.2252], ["N", 0.6667, 0.6667, 0.2252], ["N", 0.8333, 1.0, 0.2252], ["N", 0.6667, 0.1667, 0.2252], ["N", 0.8333, 0.5, 0.2252], ["N", 0.0, 0.8333, 0.2252], ["N", 1.0, 0.3333, 0.2252], ["H", 0.3333, 1.0, 0.246], ["H", 0.1667, 0.1667, 0.246], ["H", 0.3333, 0.5, 0.246], ["H", 0.5, 0.8333, 0.246], ["H", 0.6667, 0.6667, 0.246], ["H", 0.6667, 0.1667, 0.246], ["H", 0.8333, 0.5, 0.246], ["H", 0.0, 0.8333, 0.246], ["H", 1.0, 0.3333, 0.246], ["O", 0.0089, 0.5702, 0.9621], ["O", 0.874, 0.9836, 0.7593], ["B", 0.2234, 0.9966, 0.748], ["B", 0.4328, 0.6987, 0.637], ["O", 0.0242, 0.0273, 0.8041], ["Si", 0.0155, 0.6561, 0.8293], ["Si", 0.7264, 0.3562, 0.7303], ["O", 0.134, 0.64, 0.8124], ["O", 0.3795, 0.3657, 0.7812], ["O", 0.2913, 0.1503, 0.6822], ["O", 0.3823, 0.6761, 0.6113], ["Si", 0.8056, 0.8262, 0.8762], ["O", 0.5242, 0.1312, 0.7707], ["B", 0.0856, 0.7954, 0.6289], ["O", 0.3616, 0.7601, 0.7813], ["Si", 0.3992, 0.314, 0.6764], ["B", 0.5691, 0.8283, 0.8941], ["Si", 0.7176, 0.8189, 0.6354], ["O", 0.5334, 0.1137, 0.9241], ["O", 0.7556, 0.2841, 0.7045], ["O", 0.9815, 0.6639, 0.9119], ["O", 0.0541, 0.7569, 0.6024], ["O", 0.6211, 0.614, 0.9205], ["O", 0.9622, 0.4823, 0.612], ["O", 0.2784, 0.7242, 0.7088], ["O", 0.7435, 0.795, 0.6037], ["O", 0.8858, 0.8764, 0.905], ["O", 0.941, 0.2621, 0.6761], ["Si", 0.1695, 0.7318, 0.7296], ["O", 0.4301, 0.3966, 0.7048], ["Si", 0.983, 0.6787, 0.9451], ["Si", 0.8038, 0.2869, 0.6738], ["Si", 0.3184, 0.35, 0.623], ["O", 0.7967, 0.933, 0.6962], ["O", 0.1017, 0.1149, 0.6536], ["O", 0.1043, 0.0486, 0.9202], ["O", 0.8066, 0.2799, 0.9196], ["O", 0.9137, 0.9252, 0.8527], ["B", 0.1435, 0.0954, 0.6806], ["Si", 0.2525, 0.3801, 0.7673], ["O", 0.8342, 0.6679, 0.958], ["O", 0.302, 0.4499, 0.7374], ["O", 0.7932, 0.5201, 0.7262], ["O", 0.6813, 0.3075, 0.9629], ["O", 0.3009, 0.5848, 0.9354], ["O", 0.4982, 0.4578, 0.8793], ["O", 0.8341, 0.7196, 0.7037], ["Si", 0.6248, 0.6985, 0.8084], ["O", 0.1083, 0.8394, 0.9563], ["O", 0.566, 0.5991, 0.7814], ["O", 0.0515, 0.9599, 0.6907], ["O", 0.4869, 0.4468, 0.6119], ["O", 0.7627, 0.6655, 0.8696], ["Si", 0.7118, 0.4126, 0.8165], ["O", 0.7594, 0.5408, 0.6276], ["O", 0.5533, 0.8698, 0.6951], ["O", 0.0816, 0.3506, 0.9242], ["O", 0.6896, 0.1677, 0.6548], ["B", 0.4715, 0.1798, 0.7507], ["Si", 0.1308, 0.008, 0.9505], ["O", 0.0184, 0.0092, 0.6061], ["O", 0.2909, 0.1881, 0.6138], ["O", 0.6039, 0.9228, 0.9149], ["O", 0.2284, 0.3584, 0.9669], ["O", 0.1174, 0.2243, 0.7663], ["O", 0.5582, 0.2829, 0.7333], ["O", 0.5578, 0.7019, 0.6434], ["Si", 0.5041, 0.9618, 0.9332], ["O", 0.6788, 0.7905, 0.9633], ["O", 0.2828, 0.1051, 0.9632], ["O", 0.2139, 0.4818, 0.7849], ["O", 0.3553, 0.3854, 0.9222], ["O", 0.1756, 0.933, 0.6353], ["Si", 0.8852, 0.86, 0.6859], ["Si", 0.0313, 0.0571, 0.7714], ["Si", 0.6722, 0.6525, 0.9516], ["O", 0.1652, 0.6313, 0.8949], ["O", 0.3601, 0.7123, 0.6586], ["Si", 0.6595, 0.2708, 0.931], ["O", 0.7121, 0.0324, 0.7269], ["Si", 0.5148, 0.4482, 0.9117], ["O", 0.7923, 0.7854, 0.8083], ["O", 0.869, 0.5425, 0.8155], ["O", 0.3251, 0.3742, 0.6552], ["O", 0.5394, 0.3479, 0.6583], ["B", 0.5169, 0.4592, 0.7853], ["O", 0.1289, 0.6303, 0.7564], ["O", 0.0343, 0.8096, 0.8238], ["O", 0.5639, 0.591, 0.8336], ["O", 0.0192, 0.6939, 0.6479], ["O", 0.6062, 0.2911, 0.6084], ["O", 0.5325, 0.9613, 0.9652], ["O", 0.0115, 0.6371, 0.8627], ["Si", 0.7309, 0.9874, 0.7573], ["O", 0.5443, 0.0026, 0.6114], ["O", 0.8877, 0.1968, 0.9625], ["B", 0.3839, 0.4822, 0.7146], ["Si", 0.907, 0.5403, 0.6358], ["O", 0.5852, 0.8416, 0.7618], ["B", 0.4976, 0.7994, 0.7839], ["O", 0.608, 0.4162, 0.7933], ["B", 0.0514, 0.6441, 0.8896], ["O", 0.2036, 0.369, 0.6079], ["O", 0.9989, 0.9964, 0.9664], ["Si", 0.6875, 0.2042, 0.7803], ["O", 0.4228, 0.601, 0.7006], ["B", 0.9663, 0.0128, 0.9137], ["Si", 0.9431, 0.8877, 0.8223], ["O", 0.6667, 0.8393, 0.8758], ["Si", 0.4032, 0.7292, 0.6908], ["O", 0.3323, 0.1301, 0.7484], ["B", 0.0233, 0.2277, 0.6868], ["O", 0.1079, 0.2008, 0.6985], ["O", 0.3436, 0.8391, 0.9264], ["O", 0.6037, 0.3688, 0.917], ["O", 0.7837, 0.324, 0.7582], ["O", 0.5648, 0.5102, 0.9673], ["Si", 0.2061, 0.6254, 0.7844], ["O", 0.7382, 0.0916, 0.7811], ["O", 0.6531, 0.4148, 0.8464], ["Si", 0.6917, 0.0812, 0.6275], ["O", 0.0956, 0.9709, 0.7565], ["O", 0.8217, 0.183, 0.6086], ["Si", 0.9187, 0.2321, 0.9306], ["Si", 0.6029, 0.4047, 0.628], ["B", 0.8876, 0.6434, 0.7144], ["Si", 0.1389, 0.0532, 0.6275], ["O", 0.7108, 0.2686, 0.8107], ["O", 0.4334, 0.7231, 0.8907], ["O", 0.0259, 0.686, 0.7136], ["Si", 0.621, 0.5335, 0.8577], ["O", 0.551, 0.7931, 0.8089], ["O", 0.9098, 0.0968, 0.9145], ["O", 0.7277, 0.9675, 0.6402], ["O", 0.8646, 0.4413, 0.6624], ["Si", 0.2389, 0.4147, 0.9366], ["Si", 0.3081, 0.6922, 0.912], ["O", 0.8353, 0.8135, 0.6545], ["O", 0.245, 0.8927, 0.7393], ["B", 0.6847, 0.9415, 0.7053]]}, "structure_after_r2scan": {"lattice_angstrom": [[9.567, 5.524, 0.0], [-9.567, 5.524, 0.0], [0.0, 0.0, 48.983]], "sites_fractional": [["Ga", 0.9988, 0.5028, 0.5761], ["Ga", 0.1624, 0.8292, 0.5714], ["Ga", 0.9979, 0.0011, 0.5704], ["Ga", 0.1664, 0.3378, 0.5716], ["Ga", 0.34, 0.6694, 0.5761], ["Ga", 0.3294, 0.1673, 0.5729], ["Ga", 0.4988, 0.4966, 0.5713], ["Ga", 0.6712, 0.8329, 0.5726], ["Ga", 0.508, 0.0026, 0.5753], ["Ga", 0.6628, 0.3283, 0.5725], ["Ga", 0.8343, 0.671, 0.5691], ["Ga", 0.8335, 0.1693, 0.5728], ["N", 0.1703, 0.6635, 0.5609], ["N", 0.3344, 0.0005, 0.5625], ["N", 0.1675, 0.1702, 0.5589], ["N", 0.3376, 0.5047, 0.5598], ["N", 0.5034, 0.8344, 0.5607], ["N", 0.4952, 0.3298, 0.5591], ["N", 0.6634, 0.6608, 0.5587], ["N", 0.8329, 0.0026, 0.5589], ["N", 0.6662, 0.1674, 0.5589], ["N", 0.8307, 0.5004, 0.5607], ["N", 0.9982, 0.8344, 0.5575], ["N", 1.0, 0.3381, 0.5604], ["Ga", 0.1674, 0.6645, 0.5208], ["Ga", 0.3345, 0.0005, 0.5208], ["Ga", 0.1672, 0.1677, 0.5195], ["Ga", 0.3341, 0.5017, 0.52], ["Ga", 0.4999, 0.8332, 0.5208], ["Ga", 0.4993, 0.3328, 0.5195], ["Ga", 0.6657, 0.6659, 0.519], ["Ga", 0.8329, 0.0008, 0.5196], ["Ga", 0.6664, 0.1661, 0.5199], ["Ga", 0.8334, 0.4993, 0.5201], ["Ga", 1.0, 0.8337, 0.5185], ["Ga", 0.9995, 0.3341, 0.5204], ["N", 0.0, 0.5, 0.5067], ["N", 0.1667, 0.8333, 0.5067], ["N", 0.0, 0.0, 0.5067], ["N", 0.1667, 0.3333, 0.5067], ["N", 0.3333, 0.6667, 0.5067], ["N", 0.3333, 0.1667, 0.5067], ["N", 0.5, 0.5, 0.5067], ["N", 0.6667, 0.8333, 0.5067], ["N", 0.5, 0.0, 0.5067], ["N", 0.6667, 0.3333, 0.5067], ["N", 0.8333, 0.6667, 0.5067], ["N", 0.8333, 0.1667, 0.5067], ["Ga", 0.0, 0.5, 0.4668], ["Ga", 0.1667, 0.8333, 0.4668], ["Ga", 0.0, 0.0, 0.4668], ["Ga", 0.1667, 0.3333, 0.4668], ["Ga", 0.3333, 0.6667, 0.4668], ["Ga", 0.3333, 0.1667, 0.4668], ["Ga", 0.5, 0.5, 0.4668], ["Ga", 0.6667, 0.8333, 0.4668], ["Ga", 0.5, 0.0, 0.4668], ["Ga", 0.6667, 0.3333, 0.4668], ["Ga", 0.8333, 0.6667, 0.4668], ["Ga", 0.8333, 0.1667, 0.4668], ["N", 0.1667, 0.6667, 0.4537], ["N", 0.3333, 1.0, 0.4537], ["N", 0.1667, 0.1667, 0.4537], ["N", 0.3333, 0.5, 0.4537], ["N", 0.5, 0.8333, 0.4537], ["N", 0.5, 0.3333, 0.4537], ["N", 0.6667, 0.6667, 0.4537], ["N", 0.8333, 1.0, 0.4537], ["N", 0.6667, 0.1667, 0.4537], ["N", 0.8333, 0.5, 0.4537], ["N", 0.0, 0.8333, 0.4537], ["N", 1.0, 0.3333, 0.4537], ["Ga", 0.1667, 0.6667, 0.4137], ["Ga", 0.3333, 1.0, 0.4137], ["Ga", 0.1667, 0.1667, 0.4137], ["Ga", 0.3333, 0.5, 0.4137], ["Ga", 0.5, 0.8333, 0.4137], ["Ga", 0.5, 0.3333, 0.4137], ["Ga", 0.6667, 0.6667, 0.4137], ["Ga", 0.8333, 1.0, 0.4137], ["Ga", 0.6667, 0.1667, 0.4137], ["Ga", 0.8333, 0.5, 0.4137], ["Ga", 0.0, 0.8333, 0.4137], ["Ga", 1.0, 0.3333, 0.4137], ["N", 0.0, 0.5, 0.4007], ["N", 0.1667, 0.8333, 0.4007], ["N", 0.0, 0.0, 0.4007], ["N", 0.1667, 0.3333, 0.4007], ["N", 0.3333, 0.6667, 0.4007], ["N", 0.3333, 0.1667, 0.4007], ["N", 0.5, 0.5, 0.4007], ["N", 0.6667, 0.8333, 0.4007], ["N", 0.5, 0.0, 0.4007], ["N", 0.6667, 0.3333, 0.4007], ["N", 0.8333, 0.6667, 0.4007], ["N", 0.8333, 0.1667, 0.4007], ["Ga", 0.0, 0.5, 0.3607], ["Ga", 0.1667, 0.8333, 0.3607], ["Ga", 0.0, 0.0, 0.3607], ["Ga", 0.1667, 0.3333, 0.3607], ["Ga", 0.3333, 0.6667, 0.3607], ["Ga", 0.3333, 0.1667, 0.3607], ["Ga", 0.5, 0.5, 0.3607], ["Ga", 0.6667, 0.8333, 0.3607], ["Ga", 0.5, 0.0, 0.3607], ["Ga", 0.6667, 0.3333, 0.3607], ["Ga", 0.8333, 0.6667, 0.3607], ["Ga", 0.8333, 0.1667, 0.3607], ["N", 0.1667, 0.6667, 0.3476], ["N", 0.3333, 1.0, 0.3476], ["N", 0.1667, 0.1667, 0.3476], ["N", 0.3333, 0.5, 0.3476], ["N", 0.5, 0.8333, 0.3476], ["N", 0.5, 0.3333, 0.3476], ["N", 0.6667, 0.6667, 0.3476], ["N", 0.8333, 1.0, 0.3476], ["N", 0.6667, 0.1667, 0.3476], ["N", 0.8333, 0.5, 0.3476], ["N", 0.0, 0.8333, 0.3476], ["N", 1.0, 0.3333, 0.3476], ["H", 0.3333, 1.0, 0.3268], ["H", 0.1667, 0.1667, 0.3268], ["H", 0.3333, 0.5, 0.3268], ["H", 0.5, 0.8333, 0.3268], ["H", 0.6667, 0.6667, 0.3268], ["H", 0.6667, 0.1667, 0.3268], ["H", 0.8333, 0.5, 0.3268], ["H", 0.0, 0.8333, 0.3268], ["H", 1.0, 0.3333, 0.3268], ["Ga", 0.9979, 0.5032, 0.9979], ["Ga", 0.1663, 0.8359, 0.999], ["Ga", 0.9965, 0.0013, 0.0023], ["Ga", 0.1673, 0.3324, 0.0007], ["Ga", 0.3358, 0.6661, 0.0059], ["Ga", 0.3277, 0.1625, 0.9989], ["Ga", 0.5035, 0.4976, 0.0015], ["Ga", 0.6692, 0.8316, 0.9987], ["Ga", 0.5083, 0.9998, 0.9998], ["Ga", 0.6647, 0.3295, 0.9986], ["Ga", 0.8327, 0.6652, 0.0015], ["Ga", 0.8366, 0.1704, 0.9974], ["N", 0.1684, 0.6697, 0.0119], ["N", 0.3364, 0.9962, 0.0118], ["N", 0.1662, 0.1664, 0.0144], ["N", 0.3377, 0.5013, 0.0141], ["N", 0.5032, 0.8304, 0.0136], ["N", 0.4961, 0.3252, 0.0126], ["N", 0.6704, 0.6678, 0.0147], ["N", 0.8294, 0.0013, 0.0128], ["N", 0.671, 0.1673, 0.0131], ["N", 0.8313, 0.4984, 0.0126], ["N", 0.0008, 0.831, 0.0133], ["N", 0.0036, 0.3411, 0.0122], ["Ga", 0.1652, 0.667, 0.0531], ["Ga", 0.3341, 0.9997, 0.0523], ["Ga", 0.1673, 0.1669, 0.0534], ["Ga", 0.3341, 0.4989, 0.0539], ["Ga", 0.5023, 0.8344, 0.0535], ["Ga", 0.4996, 0.3312, 0.0525], ["Ga", 0.6676, 0.6676, 0.0535], ["Ga", 0.832, 0.0007, 0.0525], ["Ga", 0.6683, 0.1673, 0.0524], ["Ga", 0.8324, 0.4991, 0.0526], ["Ga", 0.9999, 0.8329, 0.0532], ["Ga", 0.9999, 0.3342, 0.0522], ["N", 0.0, 0.5, 0.0661], ["N", 0.1667, 0.8333, 0.0661], ["N", 0.0, 0.0, 0.0661], ["N", 0.1667, 0.3333, 0.0661], ["N", 0.3333, 0.6667, 0.0661], ["N", 0.3333, 0.1667, 0.0661], ["N", 0.5, 0.5, 0.0661], ["N", 0.6667, 0.8333, 0.0661], ["N", 0.5, 0.0, 0.0661], ["N", 0.6667, 0.3333, 0.0661], ["N", 0.8333, 0.6667, 0.0661], ["N", 0.8333, 0.1667, 0.0661], ["Ga", 0.0, 0.5, 0.106], ["Ga", 0.1667, 0.8333, 0.106], ["Ga", 0.0, 0.0, 0.106], ["Ga", 0.1667, 0.3333, 0.106], ["Ga", 0.3333, 0.6667, 0.106], ["Ga", 0.3333, 0.1667, 0.106], ["Ga", 0.5, 0.5, 0.106], ["Ga", 0.6667, 0.8333, 0.106], ["Ga", 0.5, 0.0, 0.106], ["Ga", 0.6667, 0.3333, 0.106], ["Ga", 0.8333, 0.6667, 0.106], ["Ga", 0.8333, 0.1667, 0.106], ["N", 0.1667, 0.6667, 0.1191], ["N", 0.3333, 1.0, 0.1191], ["N", 0.1667, 0.1667, 0.1191], ["N", 0.3333, 0.5, 0.1191], ["N", 0.5, 0.8333, 0.1191], ["N", 0.5, 0.3333, 0.1191], ["N", 0.6667, 0.6667, 0.1191], ["N", 0.8333, 1.0, 0.1191], ["N", 0.6667, 0.1667, 0.1191], ["N", 0.8333, 0.5, 0.1191], ["N", 0.0, 0.8333, 0.1191], ["N", 1.0, 0.3333, 0.1191], ["Ga", 0.1667, 0.6667, 0.1591], ["Ga", 0.3333, 1.0, 0.1591], ["Ga", 0.1667, 0.1667, 0.1591], ["Ga", 0.3333, 0.5, 0.1591], ["Ga", 0.5, 0.8333, 0.1591], ["Ga", 0.5, 0.3333, 0.1591], ["Ga", 0.6667, 0.6667, 0.1591], ["Ga", 0.8333, 1.0, 0.1591], ["Ga", 0.6667, 0.1667, 0.1591], ["Ga", 0.8333, 0.5, 0.1591], ["Ga", 0.0, 0.8333, 0.1591], ["Ga", 1.0, 0.3333, 0.1591], ["N", 0.0, 0.5, 0.1721], ["N", 0.1667, 0.8333, 0.1721], ["N", 0.0, 0.0, 0.1721], ["N", 0.1667, 0.3333, 0.1721], ["N", 0.3333, 0.6667, 0.1721], ["N", 0.3333, 0.1667, 0.1721], ["N", 0.5, 0.5, 0.1721], ["N", 0.6667, 0.8333, 0.1721], ["N", 0.5, 0.0, 0.1721], ["N", 0.6667, 0.3333, 0.1721], ["N", 0.8333, 0.6667, 0.1721], ["N", 0.8333, 0.1667, 0.1721], ["Ga", 0.0, 0.5, 0.2121], ["Ga", 0.1667, 0.8333, 0.2121], ["Ga", 0.0, 0.0, 0.2121], ["Ga", 0.1667, 0.3333, 0.2121], ["Ga", 0.3333, 0.6667, 0.2121], ["Ga", 0.3333, 0.1667, 0.2121], ["Ga", 0.5, 0.5, 0.2121], ["Ga", 0.6667, 0.8333, 0.2121], ["Ga", 0.5, 0.0, 0.2121], ["Ga", 0.6667, 0.3333, 0.2121], ["Ga", 0.8333, 0.6667, 0.2121], ["Ga", 0.8333, 0.1667, 0.2121], ["N", 0.1667, 0.6667, 0.2252], ["N", 0.3333, 1.0, 0.2252], ["N", 0.1667, 0.1667, 0.2252], ["N", 0.3333, 0.5, 0.2252], ["N", 0.5, 0.8333, 0.2252], ["N", 0.5, 0.3333, 0.2252], ["N", 0.6667, 0.6667, 0.2252], ["N", 0.8333, 1.0, 0.2252], ["N", 0.6667, 0.1667, 0.2252], ["N", 0.8333, 0.5, 0.2252], ["N", 0.0, 0.8333, 0.2252], ["N", 1.0, 0.3333, 0.2252], ["H", 0.3333, 1.0, 0.246], ["H", 0.1667, 0.1667, 0.246], ["H", 0.3333, 0.5, 0.246], ["H", 0.5, 0.8333, 0.246], ["H", 0.6667, 0.6667, 0.246], ["H", 0.6667, 0.1667, 0.246], ["H", 0.8333, 0.5, 0.246], ["H", 0.0, 0.8333, 0.246], ["H", 1.0, 0.3333, 0.246], ["O", 0.012, 0.5695, 0.9626], ["O", 0.8907, 0.981, 0.7592], ["B", 0.2402, 0.9901, 0.7516], ["B", 0.4238, 0.6956, 0.6384], ["O", 0.0391, 0.0239, 0.8048], ["Si", 0.0361, 0.6572, 0.8311], ["Si", 0.7302, 0.3579, 0.7327], ["O", 0.1551, 0.6383, 0.8151], ["O", 0.3975, 0.3647, 0.7832], ["O", 0.2811, 0.1479, 0.6828], ["O", 0.3693, 0.6754, 0.6128], ["Si", 0.8144, 0.8228, 0.8766], ["O", 0.545, 0.1284, 0.7735], ["B", 0.0921, 0.7971, 0.6305], ["O", 0.3799, 0.7478, 0.783], ["Si", 0.3939, 0.3097, 0.6767], ["B", 0.5814, 0.8292, 0.895], ["Si", 0.7076, 0.8182, 0.6367], ["O", 0.5453, 0.1153, 0.9251], ["O", 0.7303, 0.2815, 0.7045], ["O", 0.9881, 0.6641, 0.9127], ["O", 0.0809, 0.7615, 0.6039], ["O", 0.629, 0.6129, 0.9204], ["O", 0.9532, 0.4799, 0.612], ["O", 0.273, 0.7056, 0.7114], ["O", 0.7326, 0.8026, 0.6048], ["O", 0.8932, 0.8758, 0.9055], ["O", 0.9249, 0.255, 0.6799], ["Si", 0.1782, 0.728, 0.7334], ["O", 0.4348, 0.393, 0.7049], ["Si", 0.988, 0.6788, 0.9456], ["Si", 0.7928, 0.2861, 0.6751], ["Si", 0.3146, 0.3475, 0.6236], ["O", 0.771, 0.8951, 0.6981], ["O", 0.0942, 0.1156, 0.6537], ["O", 0.1134, 0.0465, 0.9201], ["O", 0.8183, 0.2813, 0.9201], ["O", 0.9227, 0.9198, 0.8529], ["B", 0.1327, 0.0934, 0.681], ["Si", 0.2694, 0.3762, 0.769], ["O", 0.8396, 0.6695, 0.9584], ["O", 0.3207, 0.4519, 0.7395], ["O", 0.8103, 0.5225, 0.7295], ["O", 0.6946, 0.3127, 0.9633], ["O", 0.3129, 0.5833, 0.9379], ["O", 0.5095, 0.4537, 0.8791], ["O", 0.8375, 0.7023, 0.7014], ["Si", 0.648, 0.6945, 0.8082], ["O", 0.114, 0.839, 0.9566], ["O", 0.5883, 0.5958, 0.7812], ["O", 0.0395, 0.9579, 0.6907], ["O", 0.4829, 0.4434, 0.6121], ["O", 0.7743, 0.6622, 0.8709], ["Si", 0.7338, 0.4129, 0.8179], ["O", 0.7537, 0.5369, 0.6284], ["O", 0.5433, 0.8723, 0.6988], ["O", 0.0936, 0.353, 0.9245], ["O", 0.6853, 0.1725, 0.6543], ["B", 0.4864, 0.1808, 0.7557], ["Si", 0.1382, 0.0074, 0.9505], ["O", 0.0177, 0.9984, 0.6064], ["O", 0.286, 0.1856, 0.6145], ["O", 0.6204, 0.9285, 0.915], ["O", 0.2355, 0.3503, 0.967], ["O", 0.136, 0.2193, 0.7668], ["O", 0.5671, 0.2962, 0.7401], ["O", 0.5486, 0.6972, 0.6439], ["Si", 0.525, 0.9667, 0.9346], ["O", 0.6811, 0.7888, 0.9631], ["O", 0.2898, 0.1049, 0.9633], ["O", 0.2248, 0.4724, 0.787], ["O", 0.3651, 0.3849, 0.9221], ["O", 0.1731, 0.9339, 0.6384], ["Si", 0.876, 0.8459, 0.686], ["Si", 0.0467, 0.0521, 0.7721], ["Si", 0.6773, 0.6519, 0.9516], ["O", 0.1795, 0.6391, 0.8985], ["O", 0.3561, 0.7099, 0.6609], ["Si", 0.6719, 0.273, 0.9315], ["O", 0.7287, 0.0355, 0.7272], ["Si", 0.5248, 0.4471, 0.9116], ["O", 0.8154, 0.7759, 0.8083], ["O", 0.8895, 0.5457, 0.8172], ["O", 0.3223, 0.3738, 0.6558], ["O", 0.531, 0.3384, 0.658], ["B", 0.5363, 0.4561, 0.7863], ["O", 0.139, 0.6255, 0.7599], ["O", 0.0575, 0.8118, 0.8257], ["O", 0.5837, 0.587, 0.8334], ["O", 0.0133, 0.6927, 0.6484], ["O", 0.6033, 0.2896, 0.608], ["O", 0.5648, 0.9767, 0.9663], ["O", 0.0297, 0.6375, 0.8645], ["Si", 0.7489, 0.9876, 0.7574], ["O", 0.5427, 0.0021, 0.6115], ["O", 0.901, 0.1997, 0.9628], ["B", 0.3952, 0.4825, 0.7158], ["Si", 0.9021, 0.5384, 0.6366], ["O", 0.6012, 0.843, 0.7615], ["B", 0.5182, 0.7956, 0.7843], ["O", 0.627, 0.4135, 0.7952], ["B", 0.0648, 0.647, 0.8914], ["O", 0.2016, 0.3679, 0.6081], ["O", 0.0061, 0.997, 0.966], ["Si", 0.7106, 0.2038, 0.7814], ["O", 0.4319, 0.6006, 0.7015], ["B", 0.9756, 0.0122, 0.9138], ["Si", 0.9613, 0.8842, 0.8231], ["O", 0.675, 0.8352, 0.8761], ["Si", 0.4021, 0.7243, 0.693], ["O", 0.3464, 0.1238, 0.7537], ["B", 0.0123, 0.2259, 0.6897], ["O", 0.0999, 0.1982, 0.6996], ["O", 0.3633, 0.8405, 0.9304], ["O", 0.6155, 0.37, 0.9173], ["O", 0.7989, 0.3175, 0.7578], ["O", 0.5701, 0.51, 0.9673], ["Si", 0.2222, 0.6187, 0.7868], ["O", 0.7609, 0.0911, 0.7818], ["O", 0.6722, 0.4117, 0.8477], ["Si", 0.6879, 0.0789, 0.6285], ["O", 0.1086, 0.9622, 0.7577], ["O", 0.8203, 0.1719, 0.6092], ["Si", 0.9307, 0.2334, 0.9309], ["Si", 0.5978, 0.4001, 0.6282], ["B", 0.8981, 0.6437, 0.7163], ["Si", 0.135, 0.0506, 0.6287], ["O", 0.7405, 0.2734, 0.8114], ["O", 0.445, 0.7232, 0.8931], ["O", 0.0383, 0.7014, 0.7182], ["Si", 0.6362, 0.5291, 0.8581], ["O", 0.5802, 0.794, 0.8086], ["O", 0.9221, 0.0988, 0.9148], ["O", 0.7148, 0.9643, 0.6437], ["O", 0.8651, 0.4411, 0.6634], ["Si", 0.2495, 0.4126, 0.9372], ["Si", 0.3228, 0.6946, 0.915], ["O", 0.8279, 0.81, 0.6542], ["O", 0.2669, 0.8889, 0.7433], ["B", 0.6782, 0.9313, 0.7073]]}, "definitions": "The barrier for holes is the channel's valence edge less the insulator's, and that for electrons is the insulator's conduction edge less the channel's. By our own rule, the glass's valence edge passes over one filled level for every 20 anions, which in oxides usually puts it 0.2 to 0.7 eV under the highest, and with nitrogen can put it further. Its conduction edge passes over up to as many empty levels that are spread over fewer than ten atoms.", "run_times": ["r²SCAN and HSE06 on the channel's crystal (4 atoms): 11 s on 16 vCPUs (Intel Xeon).", "melt, quench and vibrations of the glass with PET-MAD, 6 runs (114 atoms): 1,410 to 1,624 s each on 4 vCPUs (Intel Xeon).", "r²SCAN relaxation of the glass in the DFT code, 6 runs (114 atoms): 111 to 487 s each on 16 vCPUs (AMD EPYC, Intel Xeon).", "levels of the glass in the DFT code, once with HSE06 and twice with dielectric-dependent PBE0, 6 runs (114 atoms): 190 to 343 s each on 16 vCPUs (AMD EPYC).", "melt and quench of the insulator on the channel with PET-MAD, 10 runs (308 atoms): 949 to 1,938 s each on 16 vCPUs (AMD EPYC, Intel Xeon).", "r²SCAN relaxation of the stack in the DFT code, 10 runs (398 atoms): 405 to 682 s each on 16 vCPUs (AMD EPYC, Intel Xeon)."]}